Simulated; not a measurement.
{"formula": "Ba2LaNbO6", "space_group": "C2/m", "property": "vacancy", "of": {"defect": "Nb vacancy", "charge": 0}, "method": {"name": "r²SCAN supercell, relaxed in a fixed cell", "program": "dft", "known_error": "In 25 pure metals the vacancy's energy was 0.3 eV from the measured one on average and up to 1.1 eV off, and five vacancies other than O's in compounds with a gap were 0.2 to 1.1 eV too low; no alloy or metallic compound was checked, and of magnetic compounds only two oxides, whose O vacancies were 0.3 and 0.9 eV too high."}, "notes": ["It is in a supercell of 60 atoms that repeats every 10.5 Å.", "In the compound the chemical potential of Nb is at most its element's, and wherever it is lower, the vacancy costs less by as much.", "Only the neutral defect was calculated, though in a crystal with a gap a charged one may cost less.", "The remaining notes are on the crystal's structure and ground state.", "In a wide-gap oxide of Ti, V, Nb, Ta, Mo or W, the gap in r²SCAN is typically 0 to 15% below the measured edge of absorption, by our tests."], "caution": "Some of these results are doubtful; see the notes after them.", "structure": {"cell": {"a": 10.529, "b": 6.092, "c": 6.171, "beta": 125.13}, "sites": [["Ba", "4i", 0.2478, 0, 0.7407], ["La", "2a", 0, 0, 0], ["Nb", "2d", 0, 0.5, 0.5], ["O", "4i", 0.2738, 0, 0.2012], ["O", "8j", 0.0402, 0.2687, 0.3152]], "relaxed_in": "r²SCAN", "starting_structure": "a measured one from the Crystallography Open Database"}, "values": {"formation_energy_with_its_atom_put_in_its_element_eV": 15.64, "the_same_with_no_atom_moved_eV": 18.59, "element_as": "bcc Nb (space group Im-3m)", "change_of_net_moment_muB": 1.0}, "ground_state": {"method": "r²SCAN", "program": "dft", "energy_above_hull_meV_per_atom": 0, "magnetic_order": "none"}, "notes_on_the_results": {"notes": ["Those differ slightly, which adds to the error of any difference between the runs, and can by itself fail a check.", "Relaxing moves the nearest atoms: 6 O by between 0.06 Å inwards and 0.35 Å outwards. That counts only the distance from the site, and the whole move is up to 1.24 Å. The distances that shorten by 0.4 Å or more, to under 3.6 Å, are 1 Ba–O from 3.28 to 2.61 Å, 2 Ba–O from 3.09 to 2.65 Å, 2 Ba–O from 3.39 to 2.71 Å, 1 Ba–O from 3.49 to 2.74 Å, 1 O–O from 2.83 to 1.33 Å, 2 Ba–O from 3.39 to 2.93 Å and 2 more, which may include new bonds. One further Ba atom moves by 0.8 Å.", "The crystal's gap in r²SCAN is 3.60 eV, and the vacancy leaves 5.0 electrons in it, about 0.5 eV above the valence band, and 1.0 empty states in it, about 1.3 eV above the valence band. Further filled levels lie up to about 0.3 eV above the valence band.", "Many real oxides, nitrides and halides trap a hole on one or two anions beside a cation's vacancy, and a functional without exact exchange tends to spread it. So such a vacancy's empty levels may lie much deeper in the gap, and nothing here shows that it is a shallow acceptor.", "One Ba lies 7.2 Å away, about as far as the supercell reaches, yet its bond to one O, which is 4.7 Å from the defect, goes from 3.09 to 3.26 Å. So the distortion may be that of the defect and its copies together, and a lone one's may differ. A learned potential (PET-OMat) gave DFT its first guess. It also pushed the atoms around this vacancy to look for other minima, and the lowest that it reached in that way led DFT to a higher form. Eight further starting structures for DFT had a new bond or two between the vacancy's anions, or one anion moved into the empty site. One of the first kind gave the lowest form. Also relaxed: the same site from a starting structure with bonded anions, 0.52 eV higher (its largest move is O's 0.93 Å, its shortest new contact is O–O at 1.46 Å and its highest filled level lies about 0.8 eV above the valence band); the same site from a starting structure with bonded anions, 0.58 eV higher (its largest move is O's 1.55 Å, its shortest new contact is O–O at 1.44 Å and its highest filled level lies about 0.7 eV above the valence band); the same site from a pushed guess, 0.62 eV higher (its largest move is O's 1.43 Å, its shortest new contact is O–O at 1.36 Å and its highest filled level lies about 0.5 eV above the valence band); the same site from a starting structure with bonded anions, 0.68 eV higher; the same site from a starting structure with bonded anions, 0.95 eV higher; the same site from a starting structure with bonded anions, 1.05 eV higher; the same site from the undistorted crystal, 1.90 eV higher."]}, "run_times": {"this_property": ["The learned potential PET-OMat, relaxations of a supercell with a vacancy (59 atoms, 1 defect position): 60 s on 16 vCPUs (AMD EPYC).", "r²SCAN relaxation in a fixed cell, 21 runs (6 k-points): from 26 s (59 atoms, 9 steps) to 2.4 min (59 atoms, spin-polarised, 17 steps) on 16 vCPUs (AMD EPYC), summing to 21 min.", "r²SCAN single point, 25 runs (59 atoms, spin-polarised): from 20 s (6 k-points) to 89 s (3×3×3 k-mesh) on 16 vCPUs (AMD EPYC), summing to 14 min.", "r²SCAN single point, 2 runs (10 atoms): 10 s (36 k-points) and 18 s (162 k-points) on 4 vCPUs (Intel Xeon).", "r²SCAN single point, 2 runs (59 atoms, 6 k-points, spin-polarised): 90 to 95 s each on 16 vCPUs (AMD EPYC).", "Together these used 11 vCPU-hours.", "Its runs, timed or not, include those on the perfect crystal, but not any shared ones behind its element's energy."]}}